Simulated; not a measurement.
{"formula": "AgGaS2", "space_group": "Pmn2_1", "property": "refractive index and optical absorption", "method": {"name": "r²SCAN by independent particles, moved to HSE06's gap, without excitons, local fields, phonons or spin–orbit coupling", "program": "dft", "known_error": "In our tests on 54 crystals with direct gaps over 1.2 eV, it missed the refractive index measured below the gap by 3% on average, while Abbe numbers were about a quarter too high, and absorption near the edge was often only half the measured."}, "notes": ["The onsets share the error of HSE06's gap. In our tests on 80 compounds of Cu or Ag, HSE06 missed the measured gap by 0.35 eV on average, and was usually too narrow.", "The remaining notes are on the crystal's structure and ground state.", "r²SCAN puts Cu's and Ag's filled d levels too high, so such a compound's gap is typically 0.6 to 1.1 eV too narrow, and can close."], "caution": "Some of these results are doubtful; see the notes after them.", "structure": {"cell": {"a": 3.853, "b": 8.062, "c": 5.617}, "sites": [["Ag", "2a", 0, 0.1358, 0], ["Ga", "2a", 0, 0.6283, 0.0201], ["S", "2a", 0, 0.3952, 0.2711], ["S", "2a", 0, 0.8617, 0.2102]], "relaxed_in": "r²SCAN", "starting_structure": "a calculated one from the Alexandria database"}, "values": {"refractive_index_at_long_wavelengths": 2.65, "electronic_permittivity": 7.0, "refractive_index_at_589_nm": 2.84, "refractive_index_at_589_nm_by_polarisation": {"along a": 2.67, "along b": 2.95, "along c": 2.91}, "birefringence_at_long_wavelengths": 0.035, "birefringence_at_589_nm": 0.281, "abbe_number": null, "onset_of_direct_absorption_at_1_per_μm_eV": 0.87, "onset_above_band_gap_eV": 0.14, "onset_of_direct_absorption_at_10_per_μm_eV": 2.48, "direct_absorption_at_589_nm_per_μm": 5.5, "efficiency_of_an_ideal_solar_cell_0.5_μm_thick_by_direct_absorption_percent": 19.5}, "measured": ["Measured on AgGaS2 (I-42d): electronic permittivity 5.7 (optical reflectivity).", "Measured on AgGaS2 (chalcopyrite, I-42d): refractive index 2.32.", "Measured on AgGaS2 (I-42d): refractive index 2.3548 (single crystal, at 10000 nm, in the basal plane, 293 K).", "Measured on AgGaS2 (tetragonal (-42m), I-42d): refractive index 2.507 (at 633 nm, along c).", "Measured on AgGaS2 (I-42d): refractive index 2.55 (single crystal, at 633 nm, in the basal plane).", "Measured on AgGaS2 (I-42d): refractive index 2.525 (single crystal, at 600 nm, along c).", "Measured on AgGaS2 (I-42d): refractive index 2.52 (single crystal, at 694 nm, in the basal plane, 293 K).", "Measured on AgGaS2 (I-42d): refractive index 2.62 (single crystal, at 530 nm, along c, 293 K).", "Measured on AgGaS2 (I-42d): size of the birefringence 0.053 (single crystal, negative (ne < no)).", "Measured on AgGaS2 (I-42d): size of the birefringence 0.054 (at 10600 nm)."], "ground_state": {"method": "r²SCAN", "program": "dft", "energy_above_hull_meV_per_atom": 109, "magnetic_order": "none"}, "notes_on_the_results": {"notes": ["Every transition is moved up by 0.58 eV, which makes the least direct gap 0.84 eV, as in HSE06. The band gap in HSE06 is 0.73 eV, and without phonons nothing is absorbed between the two.", "The transition across r²SCAN's least direct gap, at Γ, is weak: its Kane energy 2|p|²/m is 0.75 eV, as a mean over polarisations (2.3 along a, 0.00 along b and 0.00 along c). The first transition at that point whose mean Kane energy is 1 eV or more lies 0.83 eV higher.", "Some polarisation reaches 1 per μm at 0.84 eV, and at 1.65 eV all of them do, a spread of 0.81 eV. By axis, it is first reached at 0.84 eV along a, 1.65 eV along b and 1.35 eV along c.", "Up to 8 eV, the mean ε₂, smoothed by 0.1 eV, has peaks of 0.87 at 1.1 eV, 4.1 at 3.3 eV, 6.6 at 6.0 eV and 8.1 at 6.8 eV.", "Light of 589 nm lies above the direct gap, so the index there is the real part of a complex one, which we haven't tested and which can change fast with the wavelength. The mean index doesn't rise from 656 nm to 486, where it is 2.82 and 2.80, so it has no Abbe number.", "Sunlight (AM1.5G) offers 58.7 mA/cm² above the band gap of 0.73 eV, of which a film 500 nm thick on a mirror, with no reflection at its front, absorbs 47.1 by direct transitions. With only the radiative loss of a perfect absorber with that gap, a film's efficiency would be 19.5%. That is as uncertain as the absorption near the edge.", "The shift exceeds the gap that it corrects, so the strength of the absorption near the edge is uncertain.", "The remaining notes are on the crystal's structure and ground state.", "The crystal lies 109 meV per atom above another structure of this formula, one from the Materials Project in space group I-42d."]}, "run_times": {"this_property": ["HSE06 single point with band energies, 2 runs (8 atoms, 108 k-points): 21 s (bands at 1 k-point) and 27 s (bands at 4 k-points) on 16 vCPUs (AMD EPYC).", "HSE06 single point (8 atoms, 108 k-points): 22 s on 16 vCPUs (AMD EPYC).", "r²SCAN single point with independent-particle optics (8 atoms, 200 k-points, 100-point k-mesh for the optics, 78 bands, k·p interpolation between the k-points): 47 s on 4 vCPUs (AMD EPYC).", "r²SCAN single point with independent-particle optics (8 atoms, 200 k-points, 1 k-point for the optics, 11 empty bands): 23 s on 4 vCPUs (AMD EPYC).", "Together these used 23 vCPU-minutes."]}}